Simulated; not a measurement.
{"formula": "BaYPd2In4", "space_group": "Amm2", "property": "relaxed structure and formation energy", "method": {"name": "r²SCAN", "program": "dft", "known_error": "On alloys and other crystals with few anions or none in our tests, it missed measured formation enthalpies by 0.05 eV per atom and volumes by 1.5% on average. Its competing phases and elements may have used any of our builds. Put on one zero, their energies agreed within 0.13 meV per atom in nine of ten, but about one magnetic run in fifty ended in another state."}, "notes": ["A learned potential took the relaxation's first steps, and DFT finished it. No distortion of lower symmetry was looked for, except any that an order of spins or orbitals brings, so the crystal may be unstable against one.", "The hull is built from a list of measured and predicted phases of these elements, in the same method. Most of those were relaxed by a learned potential and then loosely by DFT, which in a few left the potential's cell as it was.", "In our tests the cohesive energies of 22 transition metals missed by 0.4 eV per atom on average, and a compound carries its elements' errors in proportion.", "The states at the Fermi level are averaged over about 0.1 eV.", "A label such as Pd1 counts that element's sites, in the structure's order.", "Our list of phases has no other structure of this formula, so none was compared."], "values": {"formation_energy_eV_per_atom": -0.659, "energy_above_hull_meV_per_atom": 76, "cohesive_energy_eV_per_atom": 3.65, "band_gap_eV": 0.0, "states_at_fermi_level_per_eV_per_atom": 0.43, "unenhanced_sommerfeld_coefficient_mJ_per_K2_per_mol_of_atoms": 1.01, "density_g_per_cm3": 7.72, "volume_Å3_per_atom": 24.15, "magnetic_order": "none", "dimensions_of_bonding": 3, "is_polar": true, "nearest_neighbours_Å": {"Pd–In": 2.75, "Ba–Pd": 2.99, "Y–Pd": 3.01}, "neighbours": {"Ba": "3 Pd (1 at 2.99 and 2 at 3.28 Å) and 10 In (4 at 3.47, 2 at 3.50 and 4 at 3.62 Å)", "Y": "3 Pd (1 at 3.01 and 2 at 3.27 Å) and 10 In (4 at 3.34, 2 at 3.38 and 4 at 3.57 Å)", "Pd1": "6 In (2 at 2.89 and 4 at 2.91 Å) and 3 Ba (1 at 2.99 and 2 at 3.28 Å)", "Pd2": "6 In (2 at 2.75 and 4 at 2.81 Å) and 3 Y (1 at 3.01 and 2 at 3.27 Å)", "In1": "3 Pd (1 at 2.75 and 2 at 2.91 Å), 4 In (1 at 3.23, 2 at 3.29 and 1 at 3.31 Å), 2 Y at 3.34 Å and 3 Ba (1 at 3.50 and 2 at 3.62 Å)", "In2": "3 Pd (2 at 2.81 and 1 at 2.89 Å), 4 In (1 at 2.97, 1 at 3.23 and 2 at 3.29 Å), 3 Y (1 at 3.38 and 2 at 3.57 Å) and 2 Ba at 3.47 Å"}, "lowest_mixture_of_other_formulas": [{"formula": "BaIn2", "space_group": "Imma", "share_of_atoms": 0.375, "formation_energy_eV_per_atom": -0.655, "structure_is_from": "the Materials Project"}, {"formula": "YPd3In2", "space_group": "Pnma", "share_of_atoms": 0.375, "formation_energy_eV_per_atom": -0.791, "structure_is_by_analogy": true}, {"formula": "YPdIn2", "space_group": "I4mm", "share_of_atoms": 0.25, "formation_energy_eV_per_atom": -0.771, "structure_is_by_analogy": true}], "energy_above_that_mixture_meV_per_atom": 76}, "structure": {"cell": {"a": 7.912, "b": 4.568, "c": 10.688}, "sites": [["Ba", "2a", 0, 0, 0], ["Y", "2b", 0.5, 0, 0.1351], ["Pd", "2a", 0, 0, 0.2797], ["Pd", "2b", 0.5, 0, 0.8534], ["In", "4c", 0.2094, 0, 0.7119], ["In", "4c", 0.3122, 0, 0.4193]], "relaxed_in": "r²SCAN", "before_relaxation": {"source": "a calculated one from the Open Quantum Materials Database", "space_group": "Amm2", "cell": {"a": 8.012, "b": 4.573, "c": 10.736}, "sites": [["Ba", "2a", 0, 0, 0], ["Y", "2b", 0.5, 0, 0.1351], ["Pd", "2a", 0, 0, 0.2826], ["Pd", "2b", 0.5, 0, 0.8511], ["In", "4c", 0.2093, 0, 0.7102], ["In", "4c", 0.3121, 0, 0.4208]]}}, "notes_on_the_results": {"notes": ["The formation energy is relative to bcc Ba, hcp Y (ferromagnetic in r²SCAN, unlike the real metal; the moments lower that metal by about 40 meV per Y atom), fcc Pd (ferromagnetic in r²SCAN, unlike the real metal; the moments lower that metal by about 10 meV per Pd atom) and tetragonal In.", "No lower state came from starting with parallel or opposed spins."]}, "run_times": {"relaxation_and_ground_state": ["The learned potential PET-MAD, first guess at the structure, which DFT may not use (8 atoms): 12 s on 4 vCPUs (AMD EPYC).", "r²SCAN single point, 6 runs (8 atoms): from 19 s (192 k-points, light settings) to 44 s (480 k-points) on 4 vCPUs (Intel Xeon), summing to 2.9 min.", "r²SCAN single point, 4 runs (16 atoms, 96 k-points, spin-polarised, light settings): 27 to 43 s each on 16 vCPUs (Intel Xeon), summing to 2.5 min.", "r²SCAN relaxation (8 atoms, 240 k-points, 6 steps): 15 s on 16 vCPUs (Intel Xeon).", "r²SCAN single point with band energies (8 atoms, 240 k-points, bands at 217 k-points): 19 s on 16 vCPUs (AMD EPYC).", "Together these used 61 vCPU-minutes."]}}